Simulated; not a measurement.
{"formula": "Ti6TaZn5", "space_group": "Immm", "property": "orbital make-up of the electronic states", "method": {"name": "r²SCAN, with Löwdin's projections of the states", "program": "our DFT code", "known_error": "In our tests on 61 crystals, our DFT code and VASP agreed within 0.05 eV on a centre and 1 point on a share nine times in ten, but another choice of orbitals often changes a share by 10 to 60% of itself, and typically moves a centre by 0.1 eV, or by 0.3 for an early metal's d and 0.7 for a metal's p."}, "notes": ["Our DFT code projects the states on free atoms' orbitals, made orthogonal by Löwdin's method, and our own script averages over energy, so counts and shares are approximate.", "A shell's centre is the mean energy of the middle 80% of its filled states, over all its element's atoms, and its marks are the means around their 10% and 90% points. Its count includes its share of the bonds, so a formally empty shell has one too.", "In our tests against measurement (in arXiv:1505.05245 and arXiv:2007.11150), r²SCAN put the d states of Zn and Cd 1.6 to 3.2 eV too high.", "Energies are from the Fermi level, and states are counted down to −17 eV. A shell may have gaps between its marks, so its centre is a mean and needn't be a level. Weight in a distant band can pull a mark far out, and the centre too.", "Densities of states are of both spins, and are converged to about 5%, except beside narrow peaks and in dips. Those at the Fermi level are averaged over about 0.1 eV, so beside a steep edge they take in its tail.", "The rest of the states lies in shells that aren't named, such as most elements' outer s, or in no orbital, as between the atoms. Most metals' empty p shells aren't projected on, so their neighbours' counts and shares take in part of that weight.", "These states are calculated without spin–orbit coupling, which would split Ta 5d."], "caution": "The crystal's structure or ground state is in some doubt; see the notes after the results.", "values": {"filled_shells": {"Ti 3d": {"electrons_per_atom": 3.1, "centre_eV": -1.28, "lower_mark_eV": -4.0, "upper_mark_eV": -0.2}, "Ta 5d": {"electrons_per_atom": 4.5, "centre_eV": -1.3, "lower_mark_eV": -3.6, "upper_mark_eV": -0.3}, "Zn 3d": {"electrons_per_atom": 9.9, "centre_eV": -7.11, "lower_mark_eV": -7.3, "upper_mark_eV": -6.9}}, "states_at_the_fermi_level_per_eV_per_atom": 0.73, "mean_states_per_eV_per_atom_in_ranges_from_the_fermi_level": {"−1.5 to 0 eV": 1.02, "−0.3 to 0 eV": 1.05, "0 to 0.3 eV": 0.61, "0 to 1.5 eV": 0.85}, "shares_at_the_fermi_level_percent": {"Ti 3d": 77, "Ta 5d": 6, "Zn 3d": 1, "the rest": 15}, "states_at_the_fermi_level_per_eV_per_atom_of_its_element": {"Ti 3d": 1.12, "Ta 5d": 0.57, "Zn 3d": 0.019}}, "structure": {"cell": {"a": 4.491, "b": 6.244, "c": 13.455}, "sites": [["Ti", "4g", 0, 0.2527, 0], ["Ti", "8l", 0, 0.2503, 0.3327], ["Ta", "2b", 0, 0.5, 0.5], ["Zn", "2c", 0.5, 0.5, 0], ["Zn", "4i", 0, 0, 0.1614], ["Zn", "4j", 0.5, 0, 0.3332]], "relaxed_in": "r²SCAN", "starting_structure": "a calculated one from the Alexandria database"}, "ground_state": {"method": "r²SCAN", "program": "our DFT code", "energy_above_hull_meV_per_atom": 49, "magnetic_order": "antiferromagnetic"}, "notes_on_the_results": {"notes": ["Within 1.5 eV of the Fermi level the density of states, per eV and atom and averaged over about 0.1 eV, is highest (1.47) at the upper end of that range. Within 1.5 eV of the Fermi level it is lowest (0.30) at +0.45 eV.", "The remaining notes are on the crystal's structure and ground state.", "DFT often gives a metal weak moments that the real one lacks, so this one's may not be real.", "In its magnetic order, a distortion strains the crystal by up to 0.9% and shifts atoms by up to 0.05 Å, which is averaged out in the structure that is given."]}, "run_times": {"this_property": ["Our DFT code, r²SCAN single point with density of states (24 atoms, 196 k-points, 1,152-point k-mesh for the density of states, spin-polarised): 3.9 min on 16 vCPUs (AMD EPYC)."]}}